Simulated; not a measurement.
{"formula": "ZnGa2Te4", "space_group": "I-4", "property": "point defect", "of": {"defect": "Li on Zn's site"}, "method": {"name": "DD-RSH-CAM supercell at one k-point, with the atoms held where r²SCAN+rVV10 left them after a search in PBEsol, and corrected for its size", "program": "VASP 6.6.1, with our DFT code for the band gap and the permittivities, and pydefect 0.10.1 for the correction", "known_error": "Four deep acceptors' levels were 0.4 to 1.2 eV deeper than measured."}, "notes": ["Charges from +1 to −1 were calculated, in a supercell of 56 atoms whose images lie 11.9 Å apart. There, at one mean-value k-point, away from Γ, VASP relaxed eight defect structures with PBEsol, and then, with r²SCAN+rVV10, the best at each charge that the defect held. A relaxation stops, often at its first step in the second functional, once it is predicted to gain under 4 meV more in the first or 8 meV in the second, and that gain is counted. One that runs out of steps may have up to 50 meV left. The size correction (after Kumagai and Oba) uses a static permittivity of 11.4 to 11.9 by axis.", "Only the nearest neighbours are listed, so longer bonds may be left out.", "A shallow level's depth isn't the hybrid's own, since the model takes its mass and permittivity from the study in r²SCAN.", "The remaining notes are on the crystal's structure and ground state.", "The gap in r²SCAN+rVV10 is typically 20 to 30% too narrow, by our tests.", "With spin–orbit coupling a gap in r²SCAN+rVV10 is usually too narrow, so it needn't be nearer the real one than the gap without."], "caution": "Some of these results are doubtful; see the notes after them.", "structure": {"cell": {"a": 5.971, "c": 11.811}, "sites": [["Zn", "2a", 0, 0, 0], ["Ga", "2b", 0, 0, 0.5], ["Ga", "2c", 0, 0.5, 0.25], ["Te", "8g", 0.2327, 0.2645, 0.6335]], "relaxed_in": "r²SCAN+rVV10", "starting_structure": "a calculated one from the Materials Project"}, "values": {"host_band_gap_eV": 1.97, "stable_charges": [0, -1], "transition_levels": [{"charges": "0/-1", "above_valence_band_eV": 0.05, "below_conduction_band_eV": 1.92, "kind": "shallow acceptor"}]}, "ground_state": {"method": "r²SCAN+rVV10", "program": "our DFT code", "energy_above_hull_meV_per_atom": 0, "magnetic_order": "none"}, "notes_on_the_results": {"notes": ["VASP then ran DD-RSH-CAM on two of the defect's structures and on the perfect cell, with the atoms held. Those are the states that were stable in r²SCAN or might become so, and the hybrid hasn't tested any other charge. The valence-band top is the perfect cell's highest level, moved by r²SCAN's step from its k-point to the true top, and the gap of 2.0 eV is DD-RSH-CAM's by our DFT code. These values leave out spin–orbit coupling, which narrows the ground state's gap by 0.27 eV. DD-RSH-CAM's share of exact exchange falls from 100% at short range to 11% at long range, which is the inverse of the crystal's electronic permittivity, and is half way between at 0.4 Å.", "As the Fermi level rises through the gap, the defect's charge goes from 0 to −1. (0/−1) is shallow: no deeper state of its hole was found, and a hydrogen-like model with a calculated band mass of 0.46 free-electron masses binds it by roughly 0.046 eV. No positive state was found to be stable in the gap.", "Counting from the valence-band top, the study from r²SCAN+rVV10's energies, in HSE06's gap of 1.8 eV, has (0/−1) shallow, about 0.046 eV from the valence-band top by a hydrogen-like model.", "At a charge of −1, it has 4 Te at 2.71 Å, where Zn had 4 Te at 2.65 Å.", "In DD-RSH-CAM some of the charge is in a band at a charge of 0, so that state is left out.", "These further numbers aren't settled. A state at a charge of 0 isn't counted, since some of the charge is in a band. If it is counted, then by DD-RSH-CAM's own states, at 0 and −1, (0/−1) lies 0.21 eV above the valence-band top. The energy of so spread a hole depends on the cell. At its one k-point, the perfect crystal's highest filled level lies 0.14 eV below the valence-band top, and the hole gains up to 0.17 eV by exchange with itself."]}, "run_times": {"this_property": ["Our DFT code, r²SCAN DFPT permittivity and Born charges with their ground state (7 atoms, 75 k-points, 7×7×7 k-mesh for the density and further k-points of its own for the field's response): 2.4 min on 4 vCPUs (Intel Xeon 6975P-C).", "Our DFT code, RPA@r²SCAN dielectric matrix at one q-point with its ground state (7 atoms, 4 k-points, 878 empty bands, 150 eV screening cutoff): 18 s on 16 vCPUs (AMD EPYC).", "Our DFT code, DD-RSH-CAM single point (7 atoms, 75 k-points): 63 s on 16 vCPUs (AMD EPYC).", "Our DFT code, DD-RSH-CAM's screened stand-in single point with band energies (7 atoms, 75 k-points, bands at 4 k-points): 98 s on 16 vCPUs (AMD EPYC).", "Our DFT code, r²SCAN single point, 2 runs (7 atoms): 6 s (4×4×4 k-mesh) and 13 s (200 k-points) on 4 vCPUs.", "Our DFT code, r²SCAN single point with band energies, 2 runs (7 atoms, 4×4×4 k-mesh): 8 s (bands at 27 k-points) and 18 s (bands at 62 k-points) on 4 vCPUs.", "Our DFT code, HSE06 single point with band energies (7 atoms, 75 k-points, bands at 4 k-points): 1.8 min on 16 vCPUs (AMD EPYC).", "Our DFT code, r²SCAN single point with band energies (7 atoms, 5×5×5 k-mesh, bands at 4 k-points): 9 s on 4 vCPUs (AMD EPYC).", "Our DFT code, r²SCAN DFPT Γ-point phonons, permittivity and Born charges with their ground state (7 atoms, 75 k-points, 7×7×7 k-mesh for the density and further k-points of its own for the field's response): 65 s on 16 vCPUs (AMD EPYC).", "pydefect, finite-size charge corrections, 8 runs: 2 s each on 4 vCPUs, summing to 16 s.", "Its runs, timed or not, include those on the perfect crystal, and the semilocal search for the defect's structures."]}}